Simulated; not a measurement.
{"series": "CH2C(CH2)CO*, on the clean faces of conductors", "what_changes": "the face", "about": "These values are gathered from the members' own records, and the series may have further members that aren't given here. A pair of members is compared in the methods that have both. The methods disagree on it if two put it in opposite orders, each by more than any stated margin, and it's otherwise too close to tell if one is within that margin. Signs are counted likewise. A percentage is null where the mean size is within the margin. Agreement between methods doesn't show that they're right.", "quantities": [{"quantity": "the energy of 4 CH4(g) + H2O(g) → CH2C(CH2)CO* + 7 H2(g), in eV", "methods_and_checks": ["Plane-wave PAW DFT. rev-vdW-DF2 made the structures and vibrations, from starts that learned potentials proposed, and r²SCAN+rVV10, optB88-vdW and RPBE are single points on those structures. optB88-vdW is close kin to rev-vdW-DF2, so their agreement shows little, and RPBE has no dispersion, so it binds large fragments too weakly. A star marks what is adsorbed. Each fragment is alone in its cell on a clean face, where a film that grows is crowded and rough. Energies are electronic, with no zero-point energy unless they say so. Against 9 binding energies of H, O and small molecules on Ru, Rh and Ir, derived from measurements, the mean absolute error was 0.33 eV (29% of the mean size) in rev-vdW-DF2, 0.49 (43%) in r²SCAN+rVV10, 0.33 (29%) in optB88-vdW and 0.29 (25%) in RPBE. In rev-vdW-DF2, all of them were too strong. RPBE's error is mostly that of NH₃ and two alkanes, which it binds too weakly or not at all. In rev-vdW-DF2, 7 differences between them of over 0.2 eV (0.61 on average) were 25% off, and 100% had the right sign. So rev-vdW-DF2 missed our pass mark (0.2 eV and 25%, with differences under 50% off and 85% right in sign). Trends between faces are barely tested. No measured case had a halogen, a precursor or a large ligand, or was on Mo or a compound."], "members": [{"member": "Ru(0001)", "rev-vdW-DF2": 3.34, "r²SCAN+rVV10": 3.69, "optB88-vdW": 3.37, "RPBE": 5.21}, {"member": "Ru(10-11)", "rev-vdW-DF2": 2.98, "r²SCAN+rVV10": 3.29, "optB88-vdW": 3.07, "RPBE": 5.04}], "agreement": {"margin": 0.05, "all methods but RPBE": {"on_each_member's_sign": {"agree": 2, "disagree": 0}, "on_each_pair's_order": {"agree": 1, "disagree": 0}}, "all methods": {"on_each_member's_sign": {"agree": 2, "disagree": 0}, "on_each_pair's_order": {"agree": 1, "disagree": 0}}, "r²SCAN+rVV10 against rev-vdW-DF2": {"on_each_member's_sign": {"agree": 2, "disagree": 0}, "on_each_pair's_order": {"agree": 1, "disagree": 0}, "mean_difference": 0.33, "mean_absolute_difference_as_percent_of_the_mean_size": 10.4, "mean_absolute_difference_in_changes_between_members_as_percent_of_their_mean_size": 11.1}, "optB88-vdW against rev-vdW-DF2": {"on_each_member's_sign": {"agree": 2, "disagree": 0}, "on_each_pair's_order": {"agree": 1, "disagree": 0}, "mean_difference": 0.06, "mean_absolute_difference_as_percent_of_the_mean_size": 1.9, "mean_absolute_difference_in_changes_between_members_as_percent_of_their_mean_size": 16.7}, "RPBE against rev-vdW-DF2": {"on_each_member's_sign": {"agree": 2, "disagree": 0}, "on_each_pair's_order": {"agree": 1, "disagree": 0}, "mean_difference": 1.97, "mean_absolute_difference_as_percent_of_the_mean_size": 62.2, "mean_absolute_difference_in_changes_between_members_as_percent_of_their_mean_size": 52.8}}}]}